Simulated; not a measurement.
{"formula": "K2ReI6", "space_group": "P2_1/c", "property": "band gap and magnetic moments under pressure", "method": {"name": "r²SCAN+rVV10, from cells of slightly less and more volume with the shape and atoms relaxed, at 0 K", "program": "dft", "known_error": "In our tests of r²SCAN on nine mostly stiff crystals without moments, the gap's dE/d ln V was on average 1.0 eV from the measured one and its dE/dP 7 meV per GPa, though a soft crystal's error per GPa can be many times that, and those tests say nothing of a magnet's slopes."}, "notes": ["The slopes leave out spin–orbit coupling, which can change them.", "The remaining notes are on the crystal's structure and ground state.", "Without a U, the gap in r²SCAN+rVV10 of a compound with moments on an open d shell can be several times too narrow.", "With spin–orbit coupling a gap in r²SCAN+rVV10 is usually too narrow, so it needn't be nearer the real one than the gap without.", "The magnetic orders were compared without spin–orbit coupling, which is strong on Re, and can change which is lowest.", "r²SCAN+rVV10 can choose the wrong magnetic order, or give one to a crystal that really has none."], "caution": "The crystal's structure or ground state is in some doubt; see the notes after the results.", "values": {"gap_slope_with_pressure_meV_per_GPa": -154, "gap_slope_with_log_volume_eV": 2.19, "least_direct_gap_slope_with_log_volume_eV": 1.58, "log_moment_slope_with_log_volume": 0.14, "hydrostatic_bulk_modulus_GPa": 14.2}, "structure": {"cell": {"a": 7.733, "b": 7.987, "c": 13.521, "beta": 124.38}, "sites": [["K", "4e", 0.2763, 0.0705, 0.7504], ["Re", "2a", 0, 0, 0], ["I", "4e", 0.1691, 0.5001, 0.7405], ["I", "4e", 0.2215, 0.7146, 0.0296], ["I", "4e", 0.3247, 0.1932, 0.0365]], "relaxed_in": "r²SCAN+rVV10", "starting_structure": "a measured one from the Crystallography Open Database"}, "ground_state": {"method": "r²SCAN+rVV10", "program": "dft", "energy_above_hull_meV_per_atom": 0, "band_gap_eV": 1.48, "band_gap_with_spin_orbit_eV": 1.31, "magnetic_order": "antiferromagnetic"}, "notes_on_the_results": {"notes": ["With 2% less and more volume (steps of 0.02 in ln V), and the shape and atoms relaxed, in the same magnetic order, the pressure changes by +0.30 and −0.27 GPa, which is a bulk modulus of 14.2 GPa. Each 1% of volume changes a by 0.39%, b by 0.43% and c by 0.27%, and the angles too.", "The r²SCAN+rVV10 gap changes by −45 meV when squeezed and by +43 meV when stretched, so dE/d ln V is 2.19 eV and dE/dP is −153.9 meV per GPa.", "The least direct gap changes by −33 meV when squeezed and by +31 meV when stretched, so its dE/d ln V is 1.58 eV and its dE/dP is −111.2 meV per GPa.", "The integral of the spin density's size, which is 0.37 μB per atom, changes by −0.30% when squeezed and by +0.28% when stretched, so d ln m/d ln V is 0.14.", "The remaining notes are on the crystal's structure and ground state.", "The crystal's relaxation began in space group Pc with 18 atoms in the primitive cell, and ended within 0.03 Å of the higher symmetry of space group P2_1/c.", "The ground state's band edges weren't searched for again with spin–orbit coupling, so its gap with that may be too wide."]}, "run_times": {"this_property": ["r²SCAN+rVV10 relaxation in a fixed cell, 9 runs (18 atoms, 60 k-points, spin-polarised): from 73 s (3 steps) to 4.4 min (4 steps) on 16 vCPUs, summing to 19 min.", "r²SCAN+rVV10 single point with band energies, 3 runs (18 atoms, 60 k-points, bands at 68 k-points, spin-polarised): 47 s to 2.4 min each on 16 vCPUs, summing to 4.8 min.", "Together these used 6.4 vCPU-hours."]}}